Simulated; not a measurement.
{"formula": "Sr2GeO4", "space_group": "Ama2", "property": "effective masses", "method": {"name": "r²SCAN without spin–orbit coupling or phonons, as the bare bands' conductivity masses, averaged over each edge's carriers at 300 K", "program": "The DFT code and BoltzTraP2 26.3.1", "known_error": "In our tests against HSE06 with spin–orbit coupling, r²SCAN's mean masses were 8% off for the electrons of 12 semiconductors and 13% off for the holes of nine, which were mostly too light."}, "notes": ["A carrier's mass is the harmonic mean over directions.", "The distance to the next band is the least at one k-point, among the states within 0.1 eV of the edge.", "The remaining notes are on the crystal's structure and ground state.", "The gap in r²SCAN is typically 20 to 30% too narrow, by our tests."], "values": {"electron_mass_mₑ": 0.42, "electron_masses_by_direction_mₑ": {"along b": 0.4, "along c": 0.42, "along a": 0.44}, "electron_density_of_states_mass_mₑ": 0.41, "effective_density_of_conduction_states_at_300_K_per_cm3": 6.6e+18, "conduction_bottom_at": "Γ", "distance_to_the_next_conduction_band_eV": 1.75, "hole_mass_mₑ": 1.4, "hole_masses_by_direction_mₑ": {"along a": 0.59, "along c": 4.3, "along b": 4.4}, "hole_density_of_states_mass_mₑ": 1.9, "effective_density_of_valence_states_at_300_K_per_cm3": 6.8e+19, "valence_top_at": "Γ", "distance_to_the_next_valence_band_eV": 0.23}, "structure": {"cell": {"a": 7.916, "b": 9.329, "c": 5.881}, "sites": [["Sr", "4a", 0, 0, 0], ["Sr", "4b", 0.25, 0.1704, 0.4978], ["Ge", "4b", 0.25, 0.3047, 0.0073], ["O", "4b", 0.25, 0.1306, 0.8932], ["O", "4b", 0.25, 0.4311, 0.7821], ["O", "8c", 0.0717, 0.3143, 0.1867]], "relaxed_in": "r²SCAN", "starting_structure": "a calculated one from the Open Quantum Materials Database"}, "ground_state": {"method": "r²SCAN", "program": "dft", "energy_above_hull_meV_per_atom": 58, "magnetic_order": "none"}, "notes_on_the_results": {"notes": ["The remaining notes are on the crystal's structure and ground state.", "The crystal lies 58 meV per atom above another structure of this formula, one from the Materials Project in space group Pna2_1."]}, "run_times": {"this_property": ["r²SCAN single point with band energies, 2 runs (14 atoms, 48 k-points): 19 s (bands at 35 k-points) and 27 s (bands at 52 k-points) on 4 vCPUs (AMD EPYC).", "r²SCAN single point with band energies, 4 runs (14 atoms, 48 k-points): from 14 s (bands at 213 k-points) to 21 s (bands at 320 k-points) on 16 vCPUs (AMD EPYC), summing to 73 s.", "BoltzTraP2, band interpolation and Boltzmann transport (14 atoms, 4 bands, 475 irreducible k-points): 17 s on 4 vCPUs (AMD EPYC).", "Together these used 24 vCPU-minutes."]}}